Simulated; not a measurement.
{"subject": "Segregation of N to the coincidence interface of Rh(111) with N-terminated WC-type TaN(0001)", "series": ["Guests at the coincidence interface of Rh(111) with N-terminated WC-type TaN(0001), in which the guest changes", "N at the interfaces of Rh (fcc), in which the other material or the faces that meet changes"], "method": "Plane-wave PAW r²SCAN, at a cutoff of 510 eV, with no spin–orbit coupling, zero-point energy or entropy. The periodic cell has 187 sites and one guest for every 1.00 nm² of the interface, 10.7 Å from its images. Its size is fixed, and its second interface, whose atoms are held, is 12.8 Å away across the Rh. The learned potential PET-MAD proposed forms at the interface from 72 starts, and from more in a second search. r²SCAN relaxed 9 of those forms, mostly the likeliest to be lowest. The perfect crystal, in a cell of 108 sites, was searched likewise. The starts had the guest both on sites and in holes, and an atom that it replaces goes to the perfect crystal. A guest beside a vacancy wasn't tried, and a large one may lie lower there. Nor was it tried on the sites of the TaN or inside that, where it may lie lower. Relaxations ran to 0.015 eV/Å, looser than the program's default, on 4 k-points with a Gaussian smearing of 0.25 eV. Each energy is a single point on 25 k-points, at a smearing of 0.15 eV, with a search for lower electronic states, extrapolated to no smearing. In those the program solves a few k-points and interpolates to the rest, which isn't its default, and the search's trials take a coarser mesh. The other cells' meshes are about as dense. The other methods are such single points on r²SCAN's lowest structures, scaled to their own volume of Rh: PBEsol (480 eV, lengths × 0.9943) and RPBE (480 eV, lengths × 1.0142). Neighbours are an element's atoms up to 1.25 times as far as its nearest. A segregation energy is a form's energy less that of the guest's lowest form in the perfect crystal, so a negative one means that the interface binds it. Whether the guest would dissolve or precipitate isn't tested.", "known_errors": "In our tests on 6 cases at interfaces, twice the area moved the lowest segregation energy by 0.04 eV on average (8% of the mean size, and at most 0.11 eV), and the change in the work of separation by 0.07 eV on average (8% of the mean size, and at most 0.18 eV). Harder searches on other potentials found a form over 0.05 eV lower, in the bulk or at the interface, in none of 20 random cases, and on the faces in 4 of 20. None of those tests had a compound wire or SiO2. ", "lab_check": "Too few measurements could be compared to pass or fail our segregation energies at interfaces. Against the only one, a loosely measured enthalpy at Al's interface with Al₂O₃, r²SCAN bound the guest too weakly, by 57% of the measured size.", "clean_interface": {"method": "r²SCAN", "surface_cells_of_wire_and_partner": [16, 13], "angle_between_their_shortest_lattice_vectors_deg": 13.9, "wire_strain_percent": 0, "partner_principal_strains_percent": [1.5, 1.5], "wire_thickness_A": 12.8, "partner_thickness_A": 10.0, "wire_atoms_in_a_full_layer": 16, "wire_atoms_added_at_the_interface": 0, "wires_outer_layers": [{"atoms": 16, "spacing_from_the_partners_first_layer_A": 1.81}], "pairs_across_the_interface": {"Rh-N": {"shortest_A": 1.97, "within_2.56_A": {"pairs_per_nm2": 19.0, "mean_A": 2.11}}, "Rh-Ta": {"shortest_A": 2.96, "within_3.74_A": {"pairs_per_nm2": 33.0, "mean_A": 3.38}}}, "work_of_separation_J_m2": 2.57, "work_of_parting_one_layer_within_the_wire_J_m2": 4.37, "found_by": "learned potentials' searches over translations and the number of the wire's atoms, with the lowest forms relaxed in r²SCAN. The orientation and termination were chosen, and the interface was kept sharp."}, "in_the_perfect_crystal": [{"form": "interstitial", "r²SCAN": {"nearest_site_of_the_clean_cell_A": 1.9, "guest_to_neighbours_A": {"Rh": [2.0, 2.0, 2.0, 2.0, 2.0, 2.0]}, "guest_Voronoi_volume_A3": 8.0, "largest_move_of_the_host_A": 0.1, "guest_Bader_charge_e": -0.91}}, {"form": "interstitial", "r²SCAN": {"nearest_site_of_the_clean_cell_A": 1.64, "guest_to_neighbours_A": {"Rh": [1.86, 1.86, 1.86, 1.86]}, "guest_Voronoi_volume_A3": 9.7, "largest_move_of_the_host_A": 0.22, "guest_Bader_charge_e": -0.8, "above_the_lowest_eV": 0.11}}], "at_the_interface": [{"form": "off its site, 2.0 Å from the plane, with one Rh site left empty 1.8 Å away", "such_places_per_nm2": 3.0, "r²SCAN": {"site_without_the_guest": {"neighbours": "1 N at a mean 2.15 Å and 9 Rh at a mean 2.67 Å", "Voronoi_volume_A3": 13.0}, "guest_off_that_site_A": 1.77, "guest_to_neighbours_A": {"Rh": [1.95, 1.97, 1.97, 1.98, 1.99]}, "guest_Voronoi_volume_A3": 10.5, "largest_move_of_the_host_A": 0.19, "guest_Bader_charge_e": -0.85, "segregation_energy_eV": -0.62}}, {"form": "off its site, 2.0 Å from the plane, with one Rh site left empty 1.9 Å away", "such_places_per_nm2": 3.0, "r²SCAN": {"site_without_the_guest": {"neighbours": "2 N at a mean 2.38 Å and 9 Rh at a mean 2.70 Å", "Voronoi_volume_A3": 13.0}, "guest_off_that_site_A": 1.86, "guest_to_neighbours_A": {"Rh": [1.95, 1.95, 1.97, 1.97, 2.05]}, "guest_Voronoi_volume_A3": 10.5, "largest_move_of_the_host_A": 0.22, "guest_Bader_charge_e": -0.86, "segregation_energy_eV": -0.29}}, {"form": "interstitial, 2.0 Å from the plane", "such_places_per_nm2": 3.0, "r²SCAN": {"nearest_site_of_the_clean_cell_A": 1.88, "guest_to_neighbours_A": {"Rh": [1.99, 2.0, 2.01, 2.02, 2.03, 2.04]}, "guest_Voronoi_volume_A3": 8.2, "largest_move_of_the_host_A": 0.14, "guest_Bader_charge_e": -0.91, "segregation_energy_eV": -0.09}}, {"form": "interstitial, 2.0 Å from the plane", "such_places_per_nm2": 3.0, "r²SCAN": {"nearest_site_of_the_clean_cell_A": 1.75, "guest_to_neighbours_A": {"Rh": [1.97, 1.99, 2.01, 2.01, 2.03, 2.04]}, "guest_Voronoi_volume_A3": 8.1, "largest_move_of_the_host_A": 0.25, "guest_Bader_charge_e": -0.9, "segregation_energy_eV": -0.08}}, {"form": "interstitial, 1.5 Å from the plane", "such_places_per_nm2": 1.0, "r²SCAN": {"nearest_site_of_the_clean_cell_A": 1.62, "guest_to_neighbours_A": {"Rh": [1.85, 1.87, 1.87, 1.87]}, "guest_Voronoi_volume_A3": 9.7, "largest_move_of_the_host_A": 0.23, "guest_Bader_charge_e": -0.76, "segregation_energy_eV": -0.06}}, {"form": "interstitial, 2.0 Å from the plane", "such_places_per_nm2": 3.0, "r²SCAN": {"nearest_site_of_the_clean_cell_A": 1.84, "guest_to_neighbours_A": {"Rh": [1.98, 1.98, 1.99, 2.0, 2.01, 2.04]}, "guest_Voronoi_volume_A3": 8.0, "largest_move_of_the_host_A": 0.15, "guest_Bader_charge_e": -0.91, "segregation_energy_eV": -0.01}}, {"form": "off its site, 2.1 Å from the plane, with one Rh site (the roomiest) left empty 1.8 Å away", "such_places_per_nm2": 3.0, "r²SCAN": {"site_without_the_guest": {"neighbours": "12 Rh at a mean 2.69 Å", "Voronoi_volume_A3": 13.8}, "guest_off_that_site_A": 1.79, "guest_to_neighbours_A": {"Rh": [1.94, 1.96, 1.98, 1.98, 2.0]}, "guest_Voronoi_volume_A3": 10.9, "largest_move_of_the_host_A": 0.11, "guest_Bader_charge_e": -0.84, "segregation_energy_eV": 0.84}}, {"form": "off its site, 2.0 Å from the plane, with one Rh site (the tightest) left empty 1.9 Å away", "such_places_per_nm2": 1.0, "r²SCAN": {"site_without_the_guest": {"neighbours": "1 N at a mean 1.97 Å and 9 Rh at a mean 2.67 Å", "Voronoi_volume_A3": 12.7}, "guest_off_that_site_A": 1.85, "guest_to_neighbours_A": {"Rh": [1.95, 1.96, 1.96, 1.97, 1.99]}, "guest_Voronoi_volume_A3": 10.3, "largest_move_of_the_host_A": 0.11, "guest_Bader_charge_e": -0.86, "segregation_energy_eV": 0.94}}], "lowest_form": {"segregation_energy_eV": {"r²SCAN": -0.62, "PBEsol": -0.46, "RPBE": -0.74}, "agreement": "The methods agree on the sign. In r²SCAN, PBEsol and RPBE the interface binds the guest. They span 0.28 eV, or 38% of the largest."}, "cohesion": {"method": "The cell is parted between its two materials by 13 Å of vacuum, with a dipole correction, and relaxed. The change in the work of separation is the guest's energy on the faces less that in its lowest form at the interface (Rice and Wang's measure), so a positive one strengthens it and a negative one embrittles it. This is ideal brittle parting, with no plasticity, and it matters only as far as the guest gathers there. r²SCAN relaxed 4 of the potential's forms on the faces. The two materials stay joined at the cell's second interface.", "lab_check": "This sort missed its lab check, of the sign of a guest's effect on adhesion. With the guest in the lowest form that counted on either face, r²SCAN (in some cases r²SCAN+rVV10) had the right sign in 12 of 13 cases where it lowers a measured adhesion, and in 6 of 11 where it raises one (3 of 11 before we found values on oxides' faces unsound, and stopped counting them). With the guest kept on the wire's face those were 9 of 13 and 9 of 11. Most of the measurements are loose, and a bare face can be far more reactive than a real one.", "doubts": ["Some of these results are doubtful; see the notes after them."], "with_the_guest_on_the_face_of_the_wire": {"form": "added, 1.1 Å beyond the outermost plane of the face of Rh", "r²SCAN": {"guest_to_neighbours_A": {"Rh": [1.88, 1.88, 1.88]}, "largest_move_of_the_host_A": 0.11, "guest_Bader_charge_e": -0.72, "change_in_work_function_eV": 0.09, "segregation_energy_eV": -2.24}, "change_in_work_of_separation_eV_per_guest": {"r²SCAN": -1.62, "PBEsol": -1.78, "RPBE": -1.46}, "at_this_coverage": {"r²SCAN": {"J_m2": -0.26, "percent_of_the_clean_work": -10.1}}, "agreement": "The methods agree on the sign. In r²SCAN, PBEsol and RPBE it lowers the work of separation of the interface. They span 0.32 eV, or 18% of the largest."}, "with_the_guest_on_the_face_of_the_other_material": {"form": "added, 1.9 Å beyond the outermost plane of the face of TaN", "r²SCAN": {"guest_to_neighbours_A": {"N": [1.11]}, "largest_move_of_the_host_A": 1.1, "guest_Bader_charge_e": 0.14, "change_in_work_function_eV": -0.3, "segregation_energy_eV": -0.68}, "change_in_work_of_separation_eV_per_guest": {"r²SCAN": -0.06, "PBEsol": -0.01, "RPBE": -0.17}, "at_this_coverage": {"r²SCAN": {"J_m2": -0.01, "percent_of_the_clean_work": -0.4}}, "agreement": "In r²SCAN and RPBE it lowers the work of this parting, which isn't the easiest. In PBEsol the value is within 0.05 eV of zero. They span 0.16 eV, or 94% of the largest."}, "notes_on_the_results": {"doubts": ["In r²SCAN, on the faces, the cell without the guest is magnetic, which may be an artefact.", "So its faces are metastable, and the value of a guest that disturbs them is unsure by up to about 0.6 eV."]}}, "structure": {"about": "The lowest form at the interface, relaxed in r²SCAN, in Å, from the guest outwards. The interface is normal to z.", "cell": [[10.749, 0.0, 0.0], [-5.375, 9.309, 0.0], [-5.375, 3.103, 22.718]], "atoms": "N 0.00 0.00 0.00; Rh 1.38 -0.79 -1.12; Rh -1.45 -0.76 -1.10; Rh -0.02 1.64 -1.10; Rh -0.15 -1.50 1.29; Rh 1.41 0.80 1.16; N -0.99 -0.57 2.91; Rh -0.02 -3.09 -1.09; Rh 0.04 3.13 1.10; Rh 0.00 0.04 -3.34; Rh -2.70 1.64 -1.11; Rh 2.76 -1.52 1.15; Rh 2.72 1.62 -1.13; Rh -2.83 -1.46 1.12; N 1.88 0.24 2.96; N -0.18 2.36 2.91; N 1.03 -2.67 2.86; Ta 0.19 0.67 4.07; Rh 1.31 -3.77 1.14; Rh -1.43 -3.80 1.05; Rh -3.95 0.97 1.06; Rh 2.68 -3.06 -1.09; Rh 4.02 -0.71 -1.08; Rh 1.34 -2.30 -3.29; Rh -2.73 -3.05 -1.11; Rh -1.33 -2.30 -3.31; Rh -2.69 0.04 -3.29; Rh 2.68 0.04 -3.30; Rh -2.60 3.17 1.14; Rh -1.35 2.37 -3.29; Rh 2.70 3.15 1.02; Rh -4.08 -0.68 -1.08; Rh 1.34 2.37 -3.31; Rh 1.34 3.92 -1.12; Rh -1.34 3.94 -1.08; Rh 4.10 0.90 1.08; N -3.12 1.61 2.84; Ta -0.60 -2.18 4.10; Ta -2.67 -0.05 4.02; N -1.81 -3.43 2.97; Ta 2.29 -1.48 4.07; N -3.91 -1.29 2.87; N 2.70 3.07 2.99; N 3.95 -1.94 2.84; Ta -1.86 2.82 4.04; Ta 3.11 1.38 4.10; Ta 1.02 3.55 4.08; Rh 5.36 -1.41 1.17; Rh 4.03 -2.29 -3.27; N -1.03 -0.51 5.57; Rh 0.01 -4.63 -3.30; Rh 4.02 -3.86 1.12; Rh -1.34 0.81 -5.48; Rh 0.01 -1.53 -5.50; Rh -5.36 1.64 -1.12; Rh 4.03 2.36 -3.31; Rh 1.36 0.80 -5.51; Rh -4.04 2.36 -3.31; Rh -4.01 3.95 -1.09; N -2.26 4.48 2.83; N 1.87 0.20 5.57; N -0.21 2.36 5.56; Ta -3.49 -2.90 4.09; Rh 5.35 -3.04 -1.09; N 1.06 -2.66 5.56; Rh 2.69 -4.62 -3.28; Rh -2.69 -1.54 -5.48; Rh 5.37 0.03 -3.29; Rh 2.70 -1.53 -5.50; Rh 0.01 3.13 -5.50; Rh -5.36 3.24 1.05; N -3.09 1.63 5.54; Ta -4.73 2.08 4.07; N -6.03 0.91 2.96; N -1.84 -3.37 5.58; Rh -1.34 -3.86 -5.49; Rh 1.35 -3.85 -5.50; Rh -4.03 0.79 -5.48; Rh 4.03 0.79 -5.49; Rh -2.68 3.13 -5.49; Rh 2.69 3.13 -5.50; N -3.91 -1.23 5.55; N 2.69 3.07 5.58; Ta -5.57 -0.77 4.07; Ta 4.35 -3.62 4.06; Ta 0.21 0.69 6.97; N -5.19 3.74 2.95; N 3.94 -1.95 5.55; Ta -0.61 -2.18 6.98; Ta -2.68 -0.03 6.97; Ta 2.28 -1.47 6.97; N -2.27 4.50 5.54; Ta -3.90 4.96 4.05; N 0.62 5.22 5.57; Ta -1.86 2.83 6.96; Ta 3.11 1.40 6.97; Rh 6.66 -3.84 1.08; Rh 5.37 -4.61 -3.29; Rh -1.33 -0.75 -7.66; Rh 6.72 -2.29 -3.30; Rh 5.37 -1.54 -5.49; Rh 4.03 -3.86 -5.50; Rh 1.35 -0.75 -7.68; Rh -0.01 1.59 -7.67; N 6.05 -4.09 2.94; Rh -6.73 3.94 -1.13; Ta 1.04 3.55 6.96; N -5.98 0.90 5.57; Rh -2.70 1.55 -7.66; Rh 0.03 -3.08 -7.69; Rh -5.37 3.13 -5.49; Rh 2.68 1.55 -7.70; Ta -3.50 -2.89 6.97; N -1.03 -0.49 8.38; N -5.15 3.78 5.57; N 1.86 0.21 8.37; Ta -4.74 2.11 6.96; N -0.22 2.37 8.36; Rh 2.69 -3.10 -7.67; Rh 4.04 -0.80 -7.69; N 1.05 -2.65 8.39; Ta -5.57 -0.75 6.97; Ta 4.35 -3.61 6.97; Ta -6.80 4.25 4.10; N -3.10 1.64 8.38; N -1.83 -3.36 8.37; N -3.91 -1.22 8.38; Ta -3.91 4.98 6.97; N 3.94 -1.94 8.39; Rh 5.36 1.53 -7.67; Rh 6.71 -3.86 -5.50; Rh 1.32 -5.43 -7.68; N -2.27 4.51 8.39; Rh 0.01 0.09 -9.84; Rh 8.06 -4.61 -3.31; Ta 0.19 0.71 9.85; Rh 5.40 -3.11 -7.68; N 0.62 5.23 8.37; Ta -0.60 -2.15 9.86; Rh -2.68 -0.02 -9.80; Rh -1.25 -2.28 -9.84; Rh 1.42 -2.24 -9.85; Rh -1.44 2.36 -9.84; Rh 4.01 -5.42 -7.69; Rh 6.73 -0.78 -7.66; Ta 2.27 -1.45 9.88; Ta -2.68 -0.02 9.89; Rh 1.32 2.38 -9.90; N -5.99 0.91 8.36; Rh 2.73 -0.01 -9.97; Ta -1.87 2.85 9.86; N -5.15 3.79 8.37; Ta 1.04 3.58 9.85; Ta -6.81 4.27 6.97; Ta -3.49 -2.87 9.85; Rh -4.12 2.26 -9.84; Rh 3.99 2.25 -9.90; Rh 4.10 -2.45 -9.85; Rh -0.01 -4.64 -9.97; N -0.99 -0.46 11.08; Ta -4.75 2.11 9.85; N 1.83 0.26 10.99; Rh 2.57 -4.67 -9.85; Rh 5.39 -0.12 -9.84; N -0.19 2.42 10.98; Ta -5.57 -0.75 9.86; N 1.01 -2.64 11.09; Ta -1.03 5.72 9.88; Rh 6.72 -5.41 -7.70; Rh 8.10 -3.10 -7.67; N -3.14 1.67 11.08; Ta -3.91 4.99 9.88; N -3.91 -1.26 11.08; N 3.95 -1.90 11.09; N -8.06 3.08 8.36; N -2.26 4.49 11.09; Rh 6.81 -2.40 -9.84; Rh 5.37 -4.70 -9.97; Ta -7.66 1.40 9.85; N -6.04 0.93 10.98; Ta -6.80 4.28 9.85; N -5.18 3.75 10.99; Rh 9.42 -5.43 -7.70; Rh 8.14 -4.68 -9.90; N -8.06 3.09 10.95; N -7.19 5.92 10.98; N -10.07 5.25 10.99"}, "run_times": ["relaxations with the learned potential PET-MAD, which propose the guest's sites, 4 runs (108 to 187 atoms): 52 to 715 s each on 16 vCPUs (AMD EPYC, Intel Xeon).", "r²SCAN relaxation, 4 runs (108 to 109 atoms): 135 to 233 s each on 8 vCPUs (AMD EPYC).", "r²SCAN single point, with a search for lower electronic states, in the DFT code, 5 runs (108 to 187 atoms): 35 to 323 s each on one H200.", "PBEsol stresses of the perfect crystal, for its lattice, in the DFT code (1 atoms): 6 s on 16 vCPUs (AMD EPYC).", "PBEsol single point, with a search for lower electronic states, in the DFT code, 4 runs (108 to 187 atoms): 24 to 75 s each on one H100.", "RPBE stresses of the perfect crystal, for its lattice, in the DFT code (1 atoms): 5 s on 16 vCPUs (AMD EPYC).", "RPBE single point, with a search for lower electronic states, in the DFT code, 4 runs (108 to 187 atoms): 23 to 98 s each on one H200.", "r²SCAN relaxation, 14 runs (187 to 188 atoms): 291 to 2,464 s each on 16 vCPUs (AMD EPYC, AMD EPYC 9755, Intel Xeon).", "r²SCAN relaxation, 3 runs (187 atoms): 18 to 24 s each on one H100.", "r²SCAN single point, with a search for lower electronic states, in the DFT code, in which at least one calculation stopped for want of memory, 2 runs (187 to 188 atoms): 2,466 to 3,490 s each on 16 vCPUs (AMD EPYC).", "r²SCAN single point, with a search for lower electronic states, in the DFT code, 2 runs (187 atoms): 118 to 283 s each on one H100.", "r²SCAN single point, with a search for lower electronic states, in the DFT code, 6 runs (187 to 188 atoms): 1,896 to 2,979 s each on 16 vCPUs (AMD EPYC).", "r²SCAN single point, with a search for lower electronic states, in the DFT code, 4 runs (188 atoms): 3,294 to 5,226 s each on 32 vCPUs (AMD EPYC, AMD EPYC 9755, Intel Xeon).", "PBEsol single point, with a search for lower electronic states, in the DFT code, 2 runs (187 atoms): 56 to 89 s each on one H200.", "RPBE single point, with a search for lower electronic states, in the DFT code, 2 runs (187 atoms): 62 to 72 s each on one H100.", "r²SCAN relaxation (187 atoms): 23 s on one H200.", "PBEsol single point, with a search for lower electronic states, in the DFT code, 2 runs (188 atoms): 1,407 to 2,447 s each on 32 vCPUs (AMD EPYC 9755, Intel Xeon).", "RPBE single point, with a search for lower electronic states, in the DFT code, 2 runs (188 atoms): 1,878 to 1,946 s each on 32 vCPUs (AMD EPYC 9755, Intel Xeon)."]}